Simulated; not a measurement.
{"film": "amorphous In–Ga–Zn oxide (In:Ga:Zn = 1:2:1)", "defect": "one N in place of an O", "method": "Plane-wave PAW DFT in our DFT code, at the one k-point (¼, ¼, ¼) and at the film's own fixed lattice. r²SCAN found the structures, with the middle of a smooth cutoff at 330 eV in the searches and then at 540 eV. HSE06, DD-PBE0 and HISS are single points at those structures, at 510 eV. DD-PBE0 has 1/ε∞ = 0.287 of exact exchange, by the film's calculated ε∞, and HISS is a double range-separated hybrid. An even number of electrons was relaxed without spin, and then tested for a lower magnetic state in r²SCAN, but not in the hybrids. \"HSE06, relaxed\" is no single point, but has each structure converged again in HSE06. At each charge DFT relaxed starting structures about the site. Where a first round of those gave a form of the wanted sort, with an even number of electrons, a learned potential proposed more. The lowest form of that sort was taken, which needn't be the lowest in the cell. Where hops were searched, it then settled, step by step, into any lower minimum that it reaches with its charge kept, either over less than 0.2 eV or, if that minimum is no hop away, by a way no higher than its lowest hop. The film wasn't annealed about it. At −1 it's the ion N³⁻ at the chosen O's site, or within 2.5 Å of it. At 0 that N has one hole, and at +1 it's bonded to a neighbouring O, wherever the two then lie. A lone N with two holes, or one that is bonded to several O, wasn't searched. A single hole counts as trapped if two atoms have at least 0.45 of its spin in r²SCAN, by Hirshfeld's moments. r²SCAN tends to spread a hole, and to distort the film too little about it. It may find none where a hybrid would, and the hybrids' single points may bind one too weakly. That, or a missed form, would make the correlation energy U too low. A formation energy has the Fermi level at the same method's conduction edge, counts N from ½N₂ and O from ½O₂ at rest, and has Kumagai and Oba's correction for a charge's images. A level (q/q′) is the Fermi level at which those charges' lowest forms tie. Unless they say otherwise, levels are counted from the same method's conduction edge in the perfect cell, with its atoms at rest, so a positive one is in the band. The valence edge is that cell's highest filled level, and a level under it means that the holes would rather be in the band. Two charges' forms may lie at different places, and what is calculated from both then includes the energy of that move. A site that has no such form, as one that traps nothing, has no value. Two sites that lead to one form count once. Each quantity is over the sites that have it in all the methods shown, if there are at least four, and a method that lacks over a fifth of its sites isn't shown. Any groups are by the metals about the defect's anion, or for a level or a filling about the O that was taken out.", "film's_making": "The film is modelled by 8 cubic, periodic and stoichiometric cells of 171 atoms, with no surface and no hydrogen of their own. A learned potential cooled each from a melt, at 10 K/ps from 1,900 to 700 K, at no pressure. r²SCAN relaxed the cells to zero pressure, though a cube keeps a shear stress of about 1 GPa, and aged them: it put a vacancy (neutral, and +2) or a proton at each O, or a hydride beside each metal atom, relaxed, undid that and relaxed again, and kept any form that was over 0.04 eV lower with no O–O or metal–metal bond. A wider search can still find lower ones. A sputtered or ALD film isn't made so, and its structure may differ.", "known_errors": {"levels": "At 30 sites of ten such defects in three compositions, r²SCAN's search was repeated with up to twice the starts and other random shakes. Of their 55 forms, 51 kept their energy within 0.05 eV. The other four differed by 0.3 to 0.5 eV (20 to 35% of r²SCAN's mean gap), two each way, so a search can miss a lower form. In cells four times as large, relaxed again in r²SCAN at the lower cutoff and with no new search, 55 formation energies moved by 0.13 eV, and 39 levels by 0.12 (root mean squares; both about 9% of that gap). Those of charged added O, of two holes and of two trapped electrons moved by up to 0.5. At the same structures, 16 r²SCAN levels differed in VASP by 0.04 eV, and 47 formation energies by 0.08 (root mean squares; 3 and 6% of that gap). From each method's conduction edge, 27 two-electron levels of added O, and of N, F or Cl in an O's place, lay on average 0.60 eV higher in r²SCAN than in the RPA with G₀W₀'s edge, and 0.42 higher in HSE06 (20 and 14% of G₀W₀'s gap). DD-PBE0's and HISS's differed from the RPA's by 2 and 4% of it (root mean squares)."}, "lab_check": {"levels": "No energy or level of this defect in an amorphous film was compared with a measurement, so those and their trends with composition are unchecked. In crystals, the enthalpies of making Zn₃N₂, GaN and InN from their metals' oxides and N₂, with O₂ given off, were compared with measured ones, at 298 K and with r²SCAN's harmonic modes. HSE06's were 8% too low (0.39 eV for each N; a root mean square), which misses our bar of 0.2 eV, DD-PBE0's 8%, r²SCAN's 6% and HISS's 3%. HSE06's changes between metals were off by 22% of the measured changes, within our bar of 50%. In crystalline ZnO, the (0/−1) level's depth under the conduction edge was compared with a measured optical threshold. HSE06's was 45% too shallow (0.95 eV), which misses our bar of 0.3 eV, r²SCAN's 72%, DD-PBE0's 30% and HISS's 27%, though a threshold can overstate a level's depth. There HSE06 puts most of the neutral form's hole on N, as is observed. The level's change between oxides is unchecked. HSE06's gap of amorphous InGaZnO₄ is 21% under measured ones, and DD-PBE0's and HISS's are 8 to 9% over."}, "density_g/cm³": 5.66, "sites": "16 in 8 cells, each an O that was chosen at random, apart from its cell's others", "of_which_are_in_a_lower_form_of_their_cell,_to_which_the_defect_led,_and_needn't_be_typical": 1, "mean_gap_eV": {"r²SCAN": 1.59, "HSE06": 2.74, "DD-PBE0": 3.8, "HISS": 3.68, "HSE06, relaxed": 2.79}, "sites_with_a_form_from_r²SCAN's_search,_by_charge": {"+1": 16, "0": 16, "−1": 16}, "sites_with_both_even_charges,_by_the_stablest_at_the_conduction_edge": {"r²SCAN": {"−1": 16}, "HSE06": {"−1": 16}, "DD-PBE0": {"−1": 16}, "HISS": {"−1": 16}, "HSE06, relaxed": {"−1": 16}}, "the level (+1/−1) from the conduction edge, in eV": {"sites": 16, "mean": {"r²SCAN": -0.76, "HSE06": -0.97, "DD-PBE0": -1.43, "HISS": -1.4, "HSE06, relaxed": -0.99}, "standard_deviation": {"r²SCAN": 0.21, "DD-PBE0": 0.23, "HISS": 0.24}, "least": {"r²SCAN": -1.22, "HSE06": -1.41, "DD-PBE0": -1.87, "HISS": -1.82, "HSE06, relaxed": -1.43}, "most": {"r²SCAN": -0.36, "HSE06": -0.52, "DD-PBE0": -0.97, "HISS": -0.92, "HSE06, relaxed": -0.54}}, "the level (+1/0) from the conduction edge, in eV": {"sites": 15, "mean": {"r²SCAN": -0.92, "HSE06": -0.99, "DD-PBE0": -1.48, "HISS": -1.58, "HSE06, relaxed": -1.01}, "standard_deviation": {"r²SCAN": 0.48, "HSE06": 0.53, "DD-PBE0": 0.54, "HISS": 0.58, "HSE06, relaxed": 0.53}, "least": {"r²SCAN": -1.86, "HSE06": -2.04, "DD-PBE0": -2.57, "HISS": -2.75, "HSE06, relaxed": -2.06}}, "the level (0/−1) from the conduction edge, in eV": {"sites": 15, "mean": {"r²SCAN": -0.61, "HSE06": -0.95, "DD-PBE0": -1.38, "HISS": -1.23, "HSE06, relaxed": -0.99}, "standard_deviation": {"r²SCAN": 0.36, "HSE06": 0.38, "DD-PBE0": 0.4, "HISS": 0.44, "HSE06, relaxed": 0.38}, "least": {"r²SCAN": -1.31, "HSE06": -1.65, "DD-PBE0": -2.1, "HISS": -2.02, "HSE06, relaxed": -1.68}, "most": {"r²SCAN": -0.2, "HSE06": -0.55, "DD-PBE0": -0.97, "HISS": -0.77, "HSE06, relaxed": -0.58}}, "the level (+1/−1) over the valence edge, in eV": {"sites": 16, "mean": {"r²SCAN": 0.83, "HSE06": 1.77, "DD-PBE0": 2.38, "HISS": 2.28, "HSE06, relaxed": 1.79}, "standard_deviation": {"r²SCAN": 0.23, "HSE06": 0.23, "DD-PBE0": 0.24, "HISS": 0.27, "HSE06, relaxed": 0.24}, "least": {"r²SCAN": 0.35, "HSE06": 1.33, "DD-PBE0": 1.93, "HISS": 1.8, "HSE06, relaxed": 1.34}, "most": {"r²SCAN": 1.35, "HSE06": 2.35, "DD-PBE0": 2.97, "HISS": 2.9, "HSE06, relaxed": 2.38}}, "the level (+1/0) over the valence edge, in eV": {"sites": 15, "mean": {"HSE06": 1.74, "DD-PBE0": 2.31, "HISS": 2.08, "HSE06, relaxed": 1.76}, "standard_deviation": {"r²SCAN": 0.47, "HSE06": 0.52, "DD-PBE0": 0.53, "HISS": 0.58, "HSE06, relaxed": 0.52}, "least": {"r²SCAN": -0.29, "HSE06": 0.7, "DD-PBE0": 1.23, "HISS": 0.87, "HSE06, relaxed": 0.71}, "most": {"r²SCAN": 1.51, "HSE06": 2.66, "DD-PBE0": 3.25, "HISS": 3.06, "HSE06, relaxed": 2.7}}, "the level (0/−1) over the valence edge, in eV": {"sites": 15, "mean": {"r²SCAN": 0.97, "HSE06": 1.78, "DD-PBE0": 2.42, "HISS": 2.43, "HSE06, relaxed": 1.79}, "standard_deviation": {"r²SCAN": 0.39, "HSE06": 0.4, "DD-PBE0": 0.41, "HISS": 0.47, "HSE06, relaxed": 0.39}, "least": {"r²SCAN": 0.21, "HSE06": 1.03, "DD-PBE0": 1.64, "HISS": 1.56, "HSE06, relaxed": 1.06}, "most": {"r²SCAN": 1.47, "HSE06": 2.26, "DD-PBE0": 2.91, "HISS": 2.95, "HSE06, relaxed": 2.26}}, "the correlation energy U, which is the second electron's level less the first's, in eV": {"sites": 15, "mean": {"r²SCAN": 0.31, "HSE06": 0.04, "DD-PBE0": 0.1, "HISS": 0.35, "HSE06, relaxed": 0.03}, "standard_deviation": {"r²SCAN": 0.73, "HSE06": 0.8, "DD-PBE0": 0.82, "HISS": 0.9}, "least": {"HSE06": -1.18, "DD-PBE0": -1.18, "HISS": -1.14, "HSE06, relaxed": -1.17}, "most": {"r²SCAN": 1.6, "HSE06": 1.44, "DD-PBE0": 1.54, "HISS": 1.88, "HSE06, relaxed": 1.43}}, "the formation energy at charge +1, in eV": {"sites": 16, "mean": {"r²SCAN": 5.41, "HSE06": 5.57, "DD-PBE0": 6.08, "HISS": 6.25, "HSE06, relaxed": 5.59}, "standard_deviation": {"r²SCAN": 0.51, "HSE06": 0.54, "DD-PBE0": 0.55, "HISS": 0.6, "HSE06, relaxed": 0.54}, "least": {"r²SCAN": 4.42, "HSE06": 4.52, "DD-PBE0": 5.01, "HISS": 5.13, "HSE06, relaxed": 4.53}, "most": {"r²SCAN": 6.32, "HSE06": 6.57, "DD-PBE0": 7.11, "HISS": 7.4, "HSE06, relaxed": 6.59}}, "the formation energy at charge 0, in eV": {"sites": 15, "mean": {"r²SCAN": 4.51, "HSE06": 4.6, "DD-PBE0": 4.62, "HISS": 4.69, "HSE06, relaxed": 4.6}, "standard_deviation": {"r²SCAN": 0.18, "DD-PBE0": 0.2, "HISS": 0.21}, "least": {"r²SCAN": 4.21, "HSE06": 4.31, "DD-PBE0": 4.32, "HISS": 4.37, "HSE06, relaxed": 4.31}, "most": {"r²SCAN": 4.82, "HSE06": 4.98, "DD-PBE0": 5.01, "HISS": 5.05, "HSE06, relaxed": 4.96}}, "the formation energy at charge −1, in eV": {"sites": 16, "mean": {"r²SCAN": 3.89, "HSE06": 3.64, "DD-PBE0": 3.23, "HISS": 3.45, "HSE06, relaxed": 3.6}, "standard_deviation": {"r²SCAN": 0.31, "HSE06": 0.31, "DD-PBE0": 0.32, "HISS": 0.35, "HSE06, relaxed": 0.31}, "least": {"r²SCAN": 3.32, "HSE06": 3.03, "DD-PBE0": 2.58, "HISS": 2.7, "HSE06, relaxed": 3.0}, "most": {"r²SCAN": 4.42, "HSE06": 4.15, "DD-PBE0": 3.73, "HISS": 3.88, "HSE06, relaxed": 4.11}, "HSE06's_mean_by_the_metals": {"Ga3Zn": "3.57 at 3 sites", "InGa2Zn": "3.48 at 4 sites", "InGaZn2": "3.52 at 3 sites"}}, "the energy of filling the same site's vacancy from ½N₂, from charge 0 to −1, with electrons at the conduction edge, in eV": {"sites": 12, "mean": {"r²SCAN": 0.18, "HSE06": 0.12, "DD-PBE0": -0.37, "HISS": -0.47, "HSE06, relaxed": 0.08}, "standard_deviation": {"r²SCAN": 0.34, "HSE06": 0.35, "DD-PBE0": 0.36, "HISS": 0.43, "HSE06, relaxed": 0.35}, "least": {"r²SCAN": -0.4, "HSE06": -0.49, "DD-PBE0": -0.99, "HISS": -1.13, "HSE06, relaxed": -0.53}, "most": {"r²SCAN": 0.84, "HSE06": 0.69, "DD-PBE0": 0.15, "HISS": 0.04}, "note": "Those that have it needn't be typical."}, "the energy of filling the same site's vacancy from ½N₂, from charge +2 to −1, with electrons at the conduction edge, in eV": {"sites": 12, "mean": {"r²SCAN": 0.27, "DD-PBE0": -1.58, "HISS": -1.46, "HSE06, relaxed": -0.33}, "standard_deviation": {"r²SCAN": 0.59, "HSE06": 0.59, "DD-PBE0": 0.59, "HISS": 0.57, "HSE06, relaxed": 0.59}, "least": {"r²SCAN": -0.5, "HSE06": -0.99, "DD-PBE0": -2.32, "HISS": -2.31, "HSE06, relaxed": -1.08}, "most": {"r²SCAN": 1.53, "HSE06": 0.95, "DD-PBE0": -0.43, "HISS": -0.42, "HSE06, relaxed": 0.81}, "note": "Those that have it needn't be typical."}}